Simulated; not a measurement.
{"formula": "SrGeTeO6", "space_group": "P312", "property": "point defect", "of": {"defect": "Sb on Ge's site"}, "method": {"name": "HSE06 supercell at one k-point, with the atoms held where r²SCAN left them after a search in PBEsol, and corrected for its size", "program": "VASP 6.6.1, with our DFT code for the band gap and the permittivities, and pydefect 0.10.1 for the correction", "known_error": "Twenty donors' levels were 0.13 eV from measured ones on average, but the eight deeper than 0.1 eV were 0.3 off and the worst 1.2."}, "notes": ["Charges from +1 to −1 were calculated, in a supercell of 72 atoms whose images lie 10.2 Å apart. There, at one mean-value k-point, away from Γ, VASP relaxed ten defect structures with PBEsol, and then, with r²SCAN, the best at each charge that the defect held. A relaxation stops, often at its first step in the second functional, once it is predicted to gain under 4 meV more in the first or 8 meV in the second, and that gain is counted. One that runs out of steps may have up to 50 meV left. The size correction (after Kumagai and Oba) uses a static permittivity of 6.9 to 10.1 by axis.", "VASP then ran HSE06 on three of the defect's structures and on the perfect cell, with the atoms held. Those are the states that were stable in r²SCAN or might become so, and the hybrid hasn't tested any other charge. The valence-band top is the perfect cell's highest level, moved by r²SCAN's step from its k-point to the true top, and the gap of 5.1 eV is HSE06's by our DFT code. These values leave out spin–orbit coupling, which hardly changes the ground state's gap.", "Only the nearest neighbours are listed, so longer bonds may be left out.", "The remaining notes are on the crystal's structure and ground state.", "The gap in r²SCAN is typically 20 to 30% too narrow, by our tests."], "caution": "Some of these results are doubtful; see the notes after them.", "values": {"host_band_gap_eV": 5.13, "stable_charges": null, "transition_levels": [{"charges": "+1/-1", "above_valence_band_eV": null, "below_conduction_band_eV": null}]}, "structure": {"cell": {"a": 5.079, "c": 5.442}, "sites": [["Sr", "1a", 0, 0, 0], ["Ge", "1d", "1/3", "2/3", 0.5], ["Te", "1f", "2/3", "1/3", 0.5], ["O", "6l", 0.004, 0.3823, 0.6977]], "relaxed_in": "r²SCAN", "starting_structure": "a measured one from the Crystallography Open Database"}, "ground_state": {"method": "r²SCAN", "program": "our DFT code", "energy_above_hull_meV_per_atom": 0, "magnetic_order": "none"}, "notes_on_the_results": {"notes": ["As the Fermi level rises through the gap, the defect's charge seems to go from +1 to −1. (+1/−1) isn't settled: at a charge of 0, the study in r²SCAN, with self-interaction taken out, traps its electron, and the hybrid binds it less than that study does, and by under 0.6 eV if at all, on a structure from that study. Whatever that state's energy, the charges +1 and −1 cross 4.62 eV above the valence-band top and 0.51 eV below the conduction-band bottom, so the donor level is at least that deep. The charge of −1 may not be stable at all, since the state at a charge of 0 may lie lower.", "Counting from the valence-band top, the study from r²SCAN's energies, in the same gap, has (+1/0) at 3.90 eV. That study's energy at a charge of 0 isn't plain r²SCAN's, whose self-interaction tends to spread a carrier. The trapped electron's energy is taken from its orbital, as calculated in the same structure without that carrier. Not all of that study's levels are settled.", "At a charge of +1, it has 6 O at 1.98 Å, where Ge had 6 O at 1.90 Å. At a charge of −1, it has 6 O at 1.91 to 2.02 Å, where Ge had 6 O at 1.90 Å.", "With self-interaction taken out, the study in r²SCAN traps an electron 1.23 eV from the conduction-band bottom, at a charge of 0. Methods can differ by half an eV or more on such a carrier, even on one structure.", "These further numbers aren't settled. A state at a charge of 0 isn't counted, since a carrier is bound less than in r²SCAN with its self-interaction taken out. If it is counted, then by HSE06's own states, at +1, 0 and −1, the metastable (+1/0) lies 0.47 eV below the conduction-band bottom.", "No starting structure put a second electron into the first one's distortion, so a state with two may lie lower than any here, which would deepen its level or add one.", "HSE06 often makes so wide a gap too narrow, by a few tenths of an eV or, in the widest, by over 2 eV, so levels may lie further from one edge or both than is given, and one just inside the true gap may be missed."]}, "run_times": {"this_property": ["Our DFT code, r²SCAN single point (9 atoms, 81 k-points): 11 s on 4 vCPUs (AMD EPYC).", "Our DFT code, HSE06 single point with band energies (9 atoms, 4×4×4 k-mesh, bands at 1 k-point): 19 s on 16 vCPUs (AMD EPYC).", "Our DFT code, r²SCAN single point with band energies (9 atoms, 6×6×6 k-mesh, bands at 4 k-points): 11 s on 4 vCPUs (AMD EPYC).", "Our DFT code, r²SCAN DFPT Γ-point phonons, permittivity and Born charges with their ground state (9 atoms, 81 k-points, further k-points of its own for the field's response): 14 s on 16 vCPUs (AMD EPYC).", "pydefect, finite-size charge corrections, 15 runs: 2 to 3 s each on 4 vCPUs, summing to 32 s.", "Its runs, timed or not, include those on the perfect crystal, and the semilocal search for the defect's structures."]}}